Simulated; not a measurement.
{"what": "The passage of one Ti atom through graphene with a six-atom hole (one ring) whose 6 rim atoms are replaced by N.", "series": ["Metals through graphene with a six-atom hole (one ring) whose 6 rim atoms are replaced by N (the metal changes)", "Ti through openings in graphene (the opening changes)"], "method": "Plane-wave PAW DFT in our DFT code, with a smooth cutoff about 510 eV, Gaussian smearing of 0.05 eV, a dipole correction and a search for lower electronic states at each minimum and top. Structures, and every value that names no other method, are from r²SCAN+rVV10 on a shifted 2×2 k-mesh, at its own lattice constant. The values of HSE06+rVV10, rev-vdW-DF2, RPBE are single points at those structures, and not their own minima or saddles. HSE06's rVV10 has our DFT code's own fitted damping. RPBE has no dispersion. Each value under energies includes the change that r²SCAN+rVV10 gave on a shifted 4×4 k-mesh. The periodic cell is neutral, with one guest, and the sheet free-standing, with no substrate, metal film or field. Energies are static, with no zero-point or thermal terms, and with collinear spin and no spin–orbit coupling.", "search": "The learned potential PET-MAD-S 1.6 proposed the structures: it dropped the atom on up to ten spots of each face (or of one, where they're alike) and put it at 16 random places in the sheet, all within 3.4 Å of the defect's middle. The minima and tops given here were then relaxed in r²SCAN+rVV10, with every atom free and the cell fixed, the tops by a climbing elastic band. The atom was also dropped into the widest channel in r²SCAN+rVV10 itself. The path is the lowest over all those hops, which may be joined through copies by symmetry. Hops that looked far lower than the highest weren't climbed. No path was tried on which the atom stays behind in place of one of the sheet's, so a lower route may exist.", "lab_check": "The barriers are unchecked, as we found no measured one for a metal's passage through a known opening. Against related measurements, mostly on supported sheets or bulk crystals, r²SCAN+rVV10 missed two of our marks. Taking a top under the free atom's energy plus 0.3 eV as passable, it gave 4 of 5 reported outcomes (3 of them inferred with DFT's help), but not the only one that was blocked, Au at bilayer silica. For K on graphene it gave a binding 46% (0.46 eV) stronger, and a height just over 7% lower, than those on graphite, against marks of 25% and 7%. It met our marks on 6 bond lengths in graphene's holes (1.2% off on average; 4 are EXAFS fits of N-doped carbon powders) and on adatoms' sites and magnetism (5 of 6 right, but not Co's site).", "known_errors": "The search can miss a lower path or minimum. A second one, with other random starts and twice the effort, moved 5 of 58 random cases' barriers by over 0.1 eV: one down by 0.4 eV (53%), and four up by 8 to 14%. Another learned potential led DFT to a barrier over 0.1 eV lower in 2 of 27 (by 4 to 5%), and to such a deeper minimum in 1 of 28 (by 7% of its binding). Cells about twice as large moved 10 barriers by 0.05 eV on average (1.5% of their mean, but 45% of the smallest), and their binding energies by up to 7%, though the cases that depend most on the k-mesh weren't among them. In 4 cases VASP, on the same structures, differed by up to 0.02 eV in the barrier (at most 8%) and up to 0.13 eV in the binding energy (29% of that one).", "definitions": "A minimum counts if the guest has pulled none of the sheet's atoms from its place and lies within 4.2 Å of the defect's axis, or else only where no other was found. A landing is the lowest such one that an atom dropped from that side relaxed into, which can lie within the sheet, or at which the proposed paths stopped at over 0.5 Å from the middle on that side, if the way from there has the same top. A barrier is the path's top over that landing, so it leaves out the energy to get away again afterwards. The binding energy is the free atom's and the empty sheet's, less that of the deepest minimum that counts, which needn't lie on the path. A height is over the sheet's middle plane, as that lies about the atom. The solid metal is hcp Ti.", "empty_sheet": {"cell": "C60N6", "unstrained_lattice_constant_A": 2.455, "faces_are_alike": true, "widest_straight_channel_radius_to_the_nuclei_A": 2.84, "buckling_A": 0.01, "cell_moment_muB": {"r²SCAN+rVV10": 0.0, "HSE06+rVV10": 0.0, "rev-vdW-DF2": 0.0, "RPBE": 0.0}, "work_function_of_the_upper_face_eV": 4.77, "about": "This is the lowest form that was found from starts near the plain cut. One whose atoms have hopped to other sites could be lower.", "largest_move_as_the_opening_relaxed_A": 0.07}, "free_atom_moment_muB": {"r²SCAN+rVV10": 4.0, "HSE06+rVV10": 2.0, "rev-vdW-DF2": 3.47, "RPBE": 3.67}, "outcome": "From above the atom relaxes as far as it does from below, so no barrier was found on the way in. What holds it back is the depth of its minimum. In r²SCAN+rVV10 the opening holds the atom 5.1 eV more tightly than the perfect sheet does, so getting away costs more than passing.", "energies": {"barrier_from_above_eV": {"r²SCAN+rVV10": 0.0}, "binding_energy_eV": {"r²SCAN+rVV10": 6.58, "HSE06+rVV10": 6.35, "rev-vdW-DF2": 6.81, "RPBE": 6.14}, "deepest_minimum_over_the_solid_metal_eV": {"r²SCAN+rVV10": -1.71}, "deepest_minimum_over_an_adatom_on_the_perfect_sheet_eV": {"r²SCAN+rVV10": -5.08, "HSE06+rVV10": -5.01, "rev-vdW-DF2": -5.05, "RPBE": -5.02}}, "agreement": {"binding_energy": "The 4 functionals span 0.67 eV (10% of r²SCAN+rVV10's value), and agree on the sign."}, "landing_from_above": {"height_A": 0.0, "nearest_neighbours_A": {"N": [2.16, 2.19]}, "guest_hirshfeld_moment_muB": 1.81, "guest_bader_charge_e": 1.52, "largest_move_of_a_sheet_atom_A": 0.07, "cell_moment_muB": {"r²SCAN+rVV10": 1.99, "HSE06+rVV10": 1.0, "rev-vdW-DF2": 1.99, "RPBE": 2.0}, "about_the_moments": "On the finer k-mesh r²SCAN+rVV10 gives the cell 1.58 μB, so these moments, and the splitting of any levels, come partly from the coarser one.", "work_function_of_the_upper_face_eV": 3.98}, "structures": {"about": "Cartesian positions in Å, from r²SCAN+rVV10, of the guest and of 24 of the sheet's atoms about its way.", "cell": [[14.728, 0.0, 0.0], [-7.364, 12.755, 0.0], [0.0, 0.0, 14.0]], "empty": ["C -1.16 3.50 0.00", "N 0.00 2.84 0.00", "C 2.45 -2.76 0.00", "C 3.66 -3.53 0.00", "N 2.46 -1.42 0.00", "N 2.46 1.42 -0.01", "C 3.62 0.74 -0.01", "C 1.16 3.50 -0.01", "C 2.45 2.76 -0.01", "C 3.62 -0.74 -0.01", "C 4.89 -1.41 -0.01", "C 4.89 1.41 -0.01", "C -3.67 -3.53 0.00", "C -3.62 0.74 0.01", "C -1.22 -4.94 0.01", "C -2.45 -2.76 0.01", "C -1.16 -3.50 0.01", "C -3.62 -0.74 0.01", "N -2.46 -1.42 0.01", "N -2.46 1.42 0.00", "C -2.45 2.76 0.00", "C 1.22 -4.94 0.00", "N 0.00 -2.84 0.00", "C 1.16 -3.50 0.00"], "landing_from_above": ["Ti 0.34 -0.65 0.00", "C -1.17 3.50 0.00", "N 0.00 2.83 0.00", "C 2.44 -2.80 0.00", "C 3.66 -3.53 0.00", "N 2.39 -1.41 0.00", "N 2.42 1.39 0.00", "C 3.61 0.72 0.00", "C 1.16 3.50 0.00", "C 2.43 2.75 0.00", "C 3.60 -0.72 0.00", "C 4.86 -1.41 0.00", "C 4.88 1.41 0.00", "C -3.65 -3.52 0.00", "C -3.61 0.74 0.00", "C -1.22 -4.92 0.00", "C -2.43 -2.77 0.00", "C -1.18 -3.49 0.00", "C -3.59 -0.73 0.00", "N -2.41 -1.40 0.00", "N -2.44 1.42 0.00", "C -2.44 2.76 0.00", "C 1.23 -4.94 0.00", "N 0.02 -2.78 0.00", "C 1.20 -3.52 0.00"]}, "run_times": ["relaxation with r²SCAN+rVV10 in our DFT code (2 atoms): 4 s on 8 vCPUs (AMD EPYC).", "starting structures, relaxed by the learned potential PET-MAD-S 1.6 (66 atoms): 56 s on 4 vCPUs (AMD EPYC).", "r²SCAN+rVV10 relaxations in our DFT code, with searches for lower electronic states, 8 runs (66 to 67 atoms): 69 to 944 s each on 16 vCPUs (AMD EPYC).", "a search for resting places and paths, by the learned potential PET-MAD-S 1.6 (67 atoms): 151 s on 8 vCPUs (AMD EPYC).", "single points in our DFT code, with searches for lower electronic states, by r²SCAN+rVV10, rev-vdW-DF2, RPBE, 3 runs (1 to 67 atoms): 186 to 1,054 s each on 16 vCPUs (AMD EPYC).", "HSE06+rVV10 single point in our DFT code, started from r²SCAN+rVV10's, with searches for lower electronic states, 2 runs (66 to 67 atoms): 32 to 90 s each on one H200.", "HSE06+rVV10 single point in our DFT code, started from r²SCAN+rVV10's, with searches for lower electronic states (1 atoms): 19 s on one H100.", "r²SCAN+rVV10 single points of the free atom in our DFT code, from 2 starts of its spin, with searches for lower electronic states (1 atoms): 123 s on 8 vCPUs (AMD EPYC).", "rev-vdW-DF2 single points of the free atom in our DFT code, from 2 starts of its spin, with searches for lower electronic states (1 atoms): 105 s on 8 vCPUs (Intel Xeon).", "RPBE single points of the free atom in our DFT code, from 2 starts of its spin, with searches for lower electronic states (1 atoms): 50 s on 8 vCPUs (AMD EPYC).", "HSE06+rVV10 single points of the free atom in our DFT code, from 2 starts of its spin, with searches for lower electronic states (1 atoms): 210 s on 8 vCPUs (AMD EPYC).", "r²SCAN+rVV10 relaxation of the solid metal in our DFT code (2 atoms): 12 s on 8 vCPUs (AMD EPYC)."]}